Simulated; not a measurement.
{"material": "Na(110) on SnO₂(110) (rutile structure)", "family": "metal films on ceramics with which they would react", "design": {"metal": "Na(110)", "substrate": "SnO2(110)"}, "interface": "Na(110) on SnO₂(110) (rutile structure)", "metal_structure": "bcc", "model": "A clean film on a clean face, at 0 K. It is strained to a common cell with at least six of its atoms to a layer, and never to a smaller one or a multiple of that, even where the two lattices match, so it usually meets the face at many different sites. The work of adhesion is the work to part them, or twice the metal's surface energy if that is less. The contact angle follows from it by the Young–Dupré equation.", "method": "r²SCAN+rVV10 with PAW at 450 eV, in the DFT code. The learned potential PET-MAD searched for the face's reconstruction and the film's placing, and DFT relaxed the lowest that it found, with the ceramic's lower half held and the film's outer layers rigid. There is no dipole correction. Each material's crystal and surface energy, and an insulator's band edges, were calculated once beforehand, and aren't among this design's timed runs.", "check_against_measurements": {"summary": "This method failed its check. On 45 pairs that would react, changes in the work of adhesion were 1.3 J/m² from those of liquid drops, mostly read at second hand, where 0.45 was allowed and predicting none gives 0.94. Under half of the large changes had the right sign. The drops' works were divided by 0.78, for temperature. A real drop lies on the products of its reaction, while this film lies on the unreacted crystal. The angle was not scored, and the height and any barrier are unchecked.", "properties": {}}, "warnings": ["A barrier below about 1 eV may be no barrier at all, since r²SCAN's Fermi level stops near its own conduction edge, which lies up to 0.8 eV below HSE06's."], "caution": "Some of these results are doubtful; see the notes after them.", "work_of_adhesion_J_per_m2": 0.53, "work_to_part_J_per_m2": 1.91, "work_to_part_before_sides_relax_J_per_m2": 2.7, "work_to_part_by_PET_MAD_J_per_m2": 1.68, "given_back_as_sides_relax_J_per_m2": {"film": 0.12, "ceramic": 0.68}, "contact_angle_degrees": 0, "metal_surface_energy_J_per_m2": 0.26, "ceramic_surface_energy_mean_of_both_faces_J_per_m2": 1.61, "first_layer_above_highest_ceramic_atom_angstrom": 1.14, "first_layer_to_nearest_ceramic_atom": {"Na–O": {"least_angstrom": 2.22, "mean_angstrom": 2.37, "film_atoms": 9, "film_atoms_near_the_least": 9, "near_means_within_angstrom": 0.35}, "Na–Sn": {"least_angstrom": 2.95, "mean_angstrom": 3.04, "film_atoms": 9, "film_atoms_near_the_least": 9, "near_means_within_angstrom": 0.35}}, "in_the_top_angstrom_of_a_cell_of_the_bare_face": "1 O", "area_angstrom2": 107.3, "film_principal_strains": [-0.0006, -0.0477], "angle_as_laid_between_film_shortest_in_plane_bond_and_face_shortest_repeat_degrees": 11.9, "k_mesh": [4, 2, 1], "electron_barrier_with_HSE06_edges_eV": -0.78, "ceramic_HSE06_gap_on_its_mesh_eV": 2.92, "barrier_range_over_the_middle_atoms_eV": 1.06, "barrier_definition": "The bulk's HSE06 conduction edge, lined up on the electrostatic potential at the slab's middle atoms, less the slab's r²SCAN+rVV10 Fermi level. The range is the span of those atoms' line-ups. That span is between single sites of a thin, relaxed slab, and isn't the mean's error. In 173 test designs the innermost atoms alone moved the mean by at most about 0.25 eV.", "bulk_HSE06_and_r2SCAN_edges_seconds_on_16_CPUs": 33, "structure_relaxed_by_PET_MAD": {"cell_angstrom": [[-6.712, 0.0, 0.0], [0.0, -15.987, 0.0], [0.0, 0.0, 31.05]], "elements": ["O", "O", "O", "O", "O", "Sn", "Sn", "Sn", "Sn", "Sn", "Sn", "Sn", "Sn", "Sn", "Sn", "O", "O", "O", "O", "O", "O", "O", "O", "O", "O", "O", "O", "O", "O", "O", "O", "O", "O", "O", "O", "Sn", "Sn", "Sn", "Sn", "Sn", "Sn", "Sn", "Sn", "Sn", "Sn", "O", "O", "O", "O", "O", "O", "O", "O", "O", "O", "O", "O", "O", "O", "O", "O", "O", "O", "O", "O", "Sn", "Sn", "Sn", "Sn", "Sn", "Sn", "Sn", "Sn", "Sn", "Sn", "O", "O", "O", "O", "O", "O", "O", "O", "O", "O", "O", "O", "O", "O", "O", "Na", "Na", "Na", "Na", "Na", "Na", "Na", "Na", "Na", "Na", "Na", "Na", "Na", "Na", "Na", "Na", "Na", "Na", "Na", "Na", "Na", "Na", "Na", "Na", "Na", "Na", "Na", "Na", "Na", "Na", "Na", "Na", "Na", "Na", "Na", "Na"], "positions_angstrom": [[-3.357, -12.79, 5.5], [-3.357, -9.592, 5.5], [-3.357, -6.395, 5.5], [-3.357, -3.197, 5.5], [-3.357, 0.0, 5.5], [-0.0, -12.79, 6.886], [-0.0, -9.592, 6.886], [-0.0, -6.395, 6.886], [-0.0, -3.198, 6.886], [-0.0, -0.0, 6.886], [-3.356, -11.191, 6.672], [-3.356, -7.994, 6.672], [-3.356, -4.796, 6.672], [-3.356, -1.599, 6.672], [-3.356, -14.388, 6.672], [-5.468, -11.191, 6.657], [-5.468, -7.994, 6.657], [-5.468, -4.796, 6.657], [-5.468, -1.599, 6.657], [-5.468, -14.389, 6.657], [-1.244, -11.191, 6.657], [-1.244, -7.994, 6.657], [-1.244, -4.796, 6.657], [-1.244, -1.599, 6.657], [-1.244, -14.389, 6.657], [-3.355, -12.79, 8.12], [-3.355, -9.592, 8.12], [-3.355, -6.395, 8.12], [-3.355, -3.198, 8.12], [-3.355, -0.0, 8.12], [-0.0, -12.79, 8.879], [-0.0, -9.592, 8.879], [-0.0, -6.395, 8.879], [-0.0, -3.197, 8.879], [-0.0, 0.0, 8.879], [-3.356, -12.79, 10.178], [-3.356, -9.592, 10.178], [-3.356, -6.395, 10.178], [-3.356, -3.197, 10.178], [-3.356, 0.0, 10.178], [0.0, -11.191, 10.178], [0.0, -7.994, 10.178], [0.0, -4.796, 10.178], [0.0, -1.599, 10.178], [0.0, -14.388, 10.178], [-2.052, -11.191, 10.178], [-2.052, -7.994, 10.178], [-2.052, -4.796, 10.178], [-2.052, -1.599, 10.178], [-2.052, -14.388, 10.178], [-4.66, -11.191, 10.178], [-4.66, -7.994, 10.178], [-4.66, -4.796, 10.178], [-4.66, -1.599, 10.178], [-4.66, -14.388, 10.178], [0.009, -12.808, 11.615], [0.012, -9.595, 11.434], [0.016, -6.379, 11.615], [0.004, -3.17, 11.472], [0.008, -0.026, 11.47], [-3.394, -12.802, 12.282], [-3.358, -9.593, 12.239], [-3.369, -6.381, 12.271], [-3.375, -3.149, 12.279], [-3.391, -0.05, 12.285], [-0.023, -12.807, 13.824], [0.054, -9.595, 13.377], [0.033, -6.383, 13.841], [-0.014, -3.169, 13.426], [-0.052, -0.031, 13.42], [-3.338, -11.161, 13.558], [-3.313, -8.014, 13.54], [-3.353, -4.775, 13.557], [-3.396, -1.606, 13.655], [-3.394, -14.416, 13.578], [-5.362, -11.064, 13.806], [-5.348, -8.122, 13.771], [-5.373, -4.584, 13.836], [-5.474, -1.591, 13.881], [-5.401, -14.64, 13.914], [-1.3, -11.04, 13.737], [-1.276, -8.124, 13.73], [-1.318, -4.644, 13.744], [-1.284, -1.612, 13.851], [-1.353, -14.543, 13.723], [-3.276, -12.776, 14.938], [-3.286, -9.565, 15.03], [-3.288, -6.406, 14.938], [-3.276, -3.2, 15.016], [-3.243, -0.033, 15.021], [-8.56, -11.145, 16.107], [-4.826, -7.869, 16.119], [-8.472, -7.973, 16.084], [-8.628, -14.302, 16.157], [-4.959, -11.757, 16.155], [-8.752, -17.625, 16.273], [-11.827, -15.707, 16.189], [-5.04, -20.068, 16.2], [-8.59, -20.884, 16.129], [-9.815, -8.982, 19.558], [-6.855, -6.975, 19.437], [-3.769, -5.419, 19.591], [-9.068, -12.472, 19.647], [-6.227, -10.481, 19.424], [-8.213, -15.967, 19.587], [-5.361, -14.093, 19.541], [-7.5, -19.478, 19.524], [-4.524, -17.747, 19.544], [-7.955, -9.829, 22.573], [-4.972, -8.053, 22.573], [-8.701, -6.276, 22.573], [-7.209, -13.382, 22.573], [-4.226, -11.606, 22.573], [-6.464, -16.935, 22.573], [-10.192, -15.158, 22.573], [-5.718, -20.487, 22.573], [-9.446, -18.711, 22.573], [-9.819, -8.941, 25.55], [-6.836, -7.165, 25.55], [-3.853, -5.388, 25.55], [-9.074, -12.494, 25.55], [-6.091, -10.717, 25.55], [-8.328, -16.047, 25.55], [-5.345, -14.27, 25.55], [-7.582, -19.599, 25.55], [-4.599, -17.823, 25.55]]}, "structure_relaxed_by_DFT": {"cell_angstrom": [[-6.712, 0.0, 0.0], [0.0, -15.987, 0.0], [0.0, 0.0, 31.05]], "elements": ["O", "O", "O", "O", "O", "Sn", "Sn", "Sn", "Sn", "Sn", "Sn", "Sn", "Sn", "Sn", "Sn", "O", "O", "O", "O", "O", "O", "O", "O", "O", "O", "O", "O", "O", "O", "O", "O", "O", "O", "O", "O", "Sn", "Sn", "Sn", "Sn", "Sn", "Sn", "Sn", "Sn", "Sn", "Sn", "O", "O", "O", "O", "O", "O", "O", "O", "O", "O", "O", "O", "O", "O", "O", "O", "O", "O", "O", "O", "Sn", "Sn", "Sn", "Sn", "Sn", "Sn", "Sn", "Sn", "Sn", "Sn", "O", "O", "O", "O", "O", "O", "O", "O", "O", "O", "O", "O", "O", "O", "O", "Na", "Na", "Na", "Na", "Na", "Na", "Na", "Na", "Na", "Na", "Na", "Na", "Na", "Na", "Na", "Na", "Na", "Na", "Na", "Na", "Na", "Na", "Na", "Na", "Na", "Na", "Na", "Na", "Na", "Na", "Na", "Na", "Na", "Na", "Na", "Na"], "positions_angstrom": [[-3.357, -12.79, 5.5], [-3.357, -9.592, 5.5], [-3.357, -6.395, 5.5], [-3.357, -3.197, 5.5], [-3.357, 0.0, 5.5], [-0.0, -12.79, 6.886], [-0.0, -9.592, 6.886], [-0.0, -6.395, 6.886], [-0.0, -3.198, 6.886], [-0.0, -0.0, 6.886], [-3.356, -11.191, 6.672], [-3.356, -7.994, 6.672], [-3.356, -4.796, 6.672], [-3.356, -1.599, 6.672], [-3.356, -14.388, 6.672], [-5.468, -11.191, 6.657], [-5.468, -7.994, 6.657], [-5.468, -4.796, 6.657], [-5.468, -1.599, 6.657], [-5.468, -14.389, 6.657], [-1.244, -11.191, 6.657], [-1.244, -7.994, 6.657], [-1.244, -4.796, 6.657], [-1.244, -1.599, 6.657], [-1.244, -14.389, 6.657], [-3.355, -12.79, 8.12], [-3.355, -9.592, 8.12], [-3.355, -6.395, 8.12], [-3.355, -3.198, 8.12], [-3.355, -0.0, 8.12], [-0.0, -12.79, 8.879], [-0.0, -9.592, 8.879], [-0.0, -6.395, 8.879], [-0.0, -3.197, 8.879], [-0.0, 0.0, 8.879], [-3.356, -12.79, 10.178], [-3.356, -9.592, 10.178], [-3.356, -6.395, 10.178], [-3.356, -3.197, 10.178], [-3.356, 0.0, 10.178], [0.0, -11.191, 10.178], [0.0, -7.994, 10.178], [0.0, -4.796, 10.178], [0.0, -1.599, 10.178], [0.0, -14.388, 10.178], [-2.052, -11.191, 10.178], [-2.052, -7.994, 10.178], [-2.052, -4.796, 10.178], [-2.052, -1.599, 10.178], [-2.052, -14.388, 10.178], [-4.66, -11.191, 10.178], [-4.66, -7.994, 10.178], [-4.66, -4.796, 10.178], [-4.66, -1.599, 10.178], [-4.66, -14.388, 10.178], [0.011, -12.789, 11.587], [0.024, -9.594, 11.435], [0.016, -6.397, 11.586], [0.007, -3.178, 11.481], [0.003, -0.017, 11.475], [-3.392, -12.781, 12.255], [-3.37, -9.594, 12.224], [-3.372, -6.404, 12.246], [-3.388, -3.17, 12.247], [-3.393, -0.031, 12.251], [-0.018, -12.805, 13.776], [0.049, -9.596, 13.386], [0.017, -6.39, 13.788], [-0.025, -3.186, 13.466], [-0.058, -0.016, 13.453], [-3.339, -11.161, 13.547], [-3.323, -8.017, 13.531], [-3.361, -4.791, 13.531], [-3.406, -1.605, 13.609], [-3.391, -14.4, 13.549], [-5.367, -11.088, 13.766], [-5.358, -8.099, 13.728], [-5.378, -4.676, 13.75], [-5.456, -1.588, 13.796], [-5.401, -14.531, 13.788], [-1.301, -11.064, 13.675], [-1.286, -8.111, 13.667], [-1.333, -4.724, 13.639], [-1.327, -1.611, 13.741], [-1.36, -14.467, 13.629], [-3.277, -12.756, 14.914], [-3.291, -9.569, 14.984], [-3.29, -6.426, 14.913], [-3.284, -3.22, 14.957], [-3.261, -0.007, 14.959], [-8.524, -11.136, 16.089], [-4.862, -7.881, 16.108], [-8.482, -7.986, 16.063], [-8.602, -14.316, 16.107], [-4.942, -11.704, 16.142], [-8.677, -17.629, 16.182], [-11.803, -15.687, 16.184], [-5.03, -20.055, 16.158], [-8.561, -20.872, 16.08], [-9.805, -8.959, 19.459], [-6.848, -6.966, 19.28], [-3.76, -5.366, 19.493], [-9.053, -12.488, 19.52], [-6.223, -10.469, 19.305], [-8.237, -15.957, 19.48], [-5.388, -14.041, 19.418], [-7.504, -19.477, 19.382], [-4.547, -17.714, 19.401], [-7.959, -9.817, 22.46], [-4.976, -8.041, 22.46], [-8.705, -6.264, 22.46], [-7.214, -13.37, 22.46], [-4.23, -11.594, 22.46], [-6.468, -16.923, 22.46], [-10.197, -15.146, 22.46], [-5.722, -20.475, 22.46], [-9.451, -18.699, 22.46], [-9.824, -8.929, 25.436], [-6.841, -7.153, 25.436], [-3.858, -5.376, 25.436], [-9.078, -12.482, 25.436], [-6.095, -10.705, 25.436], [-8.332, -16.035, 25.436], [-5.349, -14.258, 25.436], [-7.586, -19.587, 25.436], [-4.603, -17.811, 25.436]]}, "work_of_adhesion_is_capped": "The calculated work to part is larger than the metal's own work of cohesion, so the work of adhesion is the latter. The work to part is the interface's, and a margin of under about 0.1 J/m² doesn't settle which would break first.", "notes_on_the_results": {"known_limit": "The size of a negative barrier is unsure. Such a value says only that this method finds no barrier, with r²SCAN+rVV10's Fermi level above even HSE06's bulk conduction edge. Electrons can then enter the ceramic and bend its bands over 1 to 3 nm, so the value depends on the depth at which it's read, which here is the middle of a thin slab. On TiO₂ and titanates, and less so on NaTaO₃ and WO₃, a negative value may come more from the line-up than from bending, as it depends on which atoms place the edge. Which atoms place the edge correctly wasn't established.", "warnings": ["The first layer's atoms have moved sideways against one another by 1.3 Å in rms, so that layer has turned or rearranged under the rest of the film, and the results are for that structure. In PET-MAD this placing takes 1.68 J/m² to part, against a median of 1.67 for all 16.", "By PET-MAD's energies of known phases, these two would react, by 0.49 eV an atom. This is their contact before any new phase has grown."]}, "run_times": ["search of a film's placings with PET-MAD (126 atoms): 74 s on 16 vCPUs (Intel Xeon).", "r²SCAN+rVV10 relaxation of a slab, 5 runs (36 to 126 atoms): 17 to 892 s each on 16 vCPUs (AMD EPYC, Intel Xeon).", "r²SCAN+rVV10 levels of a slab (126 atoms): 80 s on 16 vCPUs (AMD EPYC)."]}